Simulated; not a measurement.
{"formula": "BeBr2", "space_group": "Ibam", "property": "infrared spectrum", "method": {"name": "r²SCAN+rVV10, from the harmonic vibrations at Γ and the Born charges, with the response to a field in r²SCAN", "program": "dft", "known_error": "In our tests of r²SCAN on 200 measured infrared and Raman lines of 41 crystals, half of the frequencies were within 1.6% and nine in ten within 7%, soft ones worst, but no intensity was compared with a measurement."}, "notes": ["Only a few kinds of bond are examined in naming a mode's motion, so it may also stretch others.", "The lines are at their harmonic, transverse frequencies. Stability away from Γ wasn't calculated. Intensities are areas, averaged over directions and for a mole of the formula as it's written. A relative one has the largest as 100, and is null where symmetry forbids the line. Brackets give the direction of the field that is absorbed. Only the main shares of the kinetic energy are given.", "The remaining notes are on the crystal's structure and ground state.", "The gap of a halide in r²SCAN+rVV10 is typically 25 to 35% too narrow, by our tests."], "caution": "The crystal's structure or ground state is in some doubt; see the notes after the results.", "values": {"infrared_active_lines": 5, "strongest_line_cm-1": 427, "its_intensity_km_per_mol": 593, "total_intensity_km_per_mol": 997, "highest_polar_longitudinal_frequency_cm-1": 561, "lines": [{"frequency_cm-1": 54, "symmetry": "B1g", "relative_intensity": null, "raman_active": true, "kinetic_energy": "Br 100%"}, {"frequency_cm-1": 97, "symmetry": "Ag", "relative_intensity": null, "raman_active": true, "kinetic_energy": "Br 100%"}, {"frequency_cm-1": 106, "symmetry": "B3u (∥ a)", "relative_intensity": 0, "raman_active": false, "kinetic_energy": "Br 98%"}, {"frequency_cm-1": 108, "symmetry": "B2u (∥ b)", "relative_intensity": 0, "raman_active": false, "kinetic_energy": "Br 98%"}, {"frequency_cm-1": 109, "symmetry": "B3g", "relative_intensity": null, "raman_active": true, "kinetic_energy": "Br 95%"}, {"frequency_cm-1": 114, "symmetry": "B2g", "relative_intensity": null, "raman_active": true, "kinetic_energy": "Br 95%"}, {"frequency_cm-1": 168, "symmetry": "B1g", "relative_intensity": null, "raman_active": true, "kinetic_energy": "Br 97%"}, {"frequency_cm-1": 170, "symmetry": "Au", "relative_intensity": null, "raman_active": false, "kinetic_energy": "Br 100%"}, {"frequency_cm-1": 204, "symmetry": "Ag", "relative_intensity": null, "raman_active": true, "kinetic_energy": "Br 100%"}, {"frequency_cm-1": 381, "symmetry": "B3g", "relative_intensity": null, "raman_active": true, "kinetic_energy": "Be 95%", "motion": "stretches Be–Br"}, {"frequency_cm-1": 381, "symmetry": "B2g", "relative_intensity": null, "raman_active": true, "kinetic_energy": "Be 95%", "motion": "stretches Be–Br"}, {"frequency_cm-1": 427, "symmetry": "B1u (∥ c)", "relative_intensity": 100, "raman_active": false, "kinetic_energy": "Be 95%", "motion": "stretches Be–Br"}, {"frequency_cm-1": 509, "symmetry": "B3u (∥ a)", "relative_intensity": 34, "raman_active": false, "kinetic_energy": "Be 92%", "motion": "stretches Be–Br"}, {"frequency_cm-1": 520, "symmetry": "B2u (∥ b)", "relative_intensity": 34, "raman_active": false, "kinetic_energy": "Be 93%", "motion": "stretches Be–Br"}, {"frequency_cm-1": 596, "symmetry": "B1g", "relative_intensity": null, "raman_active": true, "kinetic_energy": "Be 97%", "motion": "stretches Be–Br"}]}, "structure": {"cell": {"a": 5.492, "b": 10.362, "c": 5.52}, "sites": [["Be", "4a", 0, 0, 0.25], ["Br", "8j", 0.2185, 0.1162, 0]], "relaxed_in": "r²SCAN+rVV10", "starting_structure": "a measured one from the Crystallography Open Database"}, "measured": ["The measured highest Raman-active phonon that isn't an LO mode is 585 cm⁻¹, by Raman spectroscopy (Müller et al., Dalton Transactions, 2018).", "A measured frequency includes anharmonicity, which a harmonic one leaves out, and a mode that the measurement doesn't see can lie higher."], "ground_state": {"method": "r²SCAN+rVV10", "program": "dft", "energy_above_hull_meV_per_atom": 0, "magnetic_order": "none"}, "notes_on_the_results": {"notes": ["By symmetry, the optical modes are 2Ag + 3B1g + 2B2g + 2B3g, seen in Raman spectra alone; B1u + 2B2u + 2B3u, seen in infrared spectra alone; and Au, seen in neither.", "The Born charges, as means over directions and each element's atoms, are 1.64 for Be and −0.82 for Br. A line's dipole needn't follow from the mean Born charges, since their principal values run from 1.31 to 2.28 for Be and from −1.14 to −0.26 for Br.", "The remaining notes are on the crystal's structure and ground state.", "Learned potentials relaxed some other structures of this formula and put them higher, and DFT didn't calculate them, so one may still be lower."]}, "run_times": {"this_property": ["r²SCAN+rVV10 finite-difference Γ-point phonons with their ground state (6 atoms, 72 k-points): 18 s on 16 vCPUs (AMD EPYC).", "r²SCAN DFPT permittivity and Born charges with their ground state (6 atoms, 72 k-points, further k-points of its own for the field's response): 9 s on 4 vCPUs (AMD EPYC).", "Together these used 5.4 vCPU-minutes."]}}